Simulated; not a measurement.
{"what": "The passage of one Ga atom through graphene with a six-atom hole (one ring).", "series": ["Metals through graphene with a six-atom hole (one ring) (the metal changes)", "Ga through openings in graphene (the opening changes)", "Ga through sheets with a six-atom hole (one ring) (the sheet changes)"], "method": "Plane-wave PAW DFT in our DFT code, with a smooth cutoff about 390 eV, Gaussian smearing of 0.05 eV, a dipole correction and a search for lower electronic states at each minimum and top. Structures, and every value that names no other method, are from r²SCAN+rVV10 on a shifted 2×2 k-mesh, at its own lattice constant. The values of HSE06+rVV10, rev-vdW-DF2, RPBE are single points at those structures, and not their own minima or saddles. HSE06's rVV10 has our DFT code's own fitted damping. RPBE has no dispersion. Each value under energies includes the change that r²SCAN+rVV10 gave on a shifted 4×4 k-mesh. The periodic cell is neutral, with one guest, and the sheet free-standing, with no substrate, metal film or field. Energies are static, with no zero-point or thermal terms, and with collinear spin and no spin–orbit coupling.", "search": "The learned potential PET-MAD-S 1.6 proposed the structures: it dropped the atom on up to ten spots of each face (or of one, where they're alike) and put it at 16 random places in the sheet, all within 3.4 Å of the defect's middle. The minima and tops given here were then relaxed in r²SCAN+rVV10, with every atom free and the cell fixed, the tops by a climbing elastic band. The atom was also dropped into the widest channel in r²SCAN+rVV10 itself. The path is the lowest over all those hops, which may be joined through copies by symmetry. Hops that looked far lower than the highest weren't climbed. No path was tried on which the atom stays behind in place of one of the sheet's, so a lower route may exist. The landings and the path were chosen on the coarser k-mesh. In choosing the deepest minimum, one more within 0.15 eV of the lowest was also compared on the finer one.", "lab_check": "The barriers are unchecked, as we found no measured one for a metal's passage through a known opening. Against related measurements, mostly on supported sheets or bulk crystals, r²SCAN+rVV10 missed two of our marks. Taking a top under the free atom's energy plus 0.3 eV as passable, it gave 4 of 5 reported outcomes (3 of them inferred with DFT's help), but not the only one that was blocked, Au at bilayer silica. For K on graphene it gave a binding 46% (0.46 eV) stronger, and a height just over 7% lower, than those on graphite, against marks of 25% and 7%. It met our marks on 6 bond lengths in graphene's holes (1.2% off on average; 4 are EXAFS fits of N-doped carbon powders) and on adatoms' sites and magnetism (5 of 6 right, but not Co's site).", "known_errors": "The search can miss a lower path or minimum. A second one, with other random starts and twice the effort, moved 5 of 58 random cases' barriers by over 0.1 eV: one down by 0.4 eV (53%), and four up by 8 to 14%. Another learned potential led DFT to a barrier over 0.1 eV lower in 2 of 27 (by 4 to 5%), and to such a deeper minimum in 1 of 28 (by 7% of its binding). Cells about twice as large moved 10 barriers by 0.05 eV on average (1.5% of their mean, but 45% of the smallest), and their binding energies by up to 7%, though the cases that depend most on the k-mesh weren't among them. In 4 cases VASP, on the same structures, differed by up to 0.02 eV in the barrier (at most 8%) and up to 0.13 eV in the binding energy (29% of that one).", "definitions": "A minimum counts if the guest has pulled none of the sheet's atoms from its place and lies within 4.2 Å of the defect's axis, or else only where no other was found. A landing is the lowest such one that an atom dropped from that side relaxed into, which can lie within the sheet, or at which the proposed paths stopped at over 0.5 Å from the middle on that side, if the way from there has the same top. A barrier is the path's top over that landing, so it leaves out the energy to get away again afterwards. The binding energy is the free atom's and the empty sheet's, less that of the deepest minimum that counts, which needn't lie on the path. A height is over the sheet's middle plane, as that lies about the atom. The solid metal is α-Ga.", "empty_sheet": {"cell": "C66", "unstrained_lattice_constant_A": 2.455, "faces_are_alike": true, "widest_straight_channel_radius_to_the_nuclei_A": 2.92, "buckling_A": 0.0, "cell_moment_muB": {"r²SCAN+rVV10": 0.0, "HSE06+rVV10": 0.0, "rev-vdW-DF2": 0.0, "RPBE": 0.0}, "work_function_of_the_upper_face_eV": 4.36, "about": "This is the lowest form that was found from starts near the plain cut. One whose atoms have hopped to other sites could be lower.", "largest_move_as_the_opening_relaxed_A": 0.09}, "free_atom_moment_muB": {"r²SCAN+rVV10": 1.0, "HSE06+rVV10": 1.0, "rev-vdW-DF2": 1.0, "RPBE": 1.0}, "outcome": "From above the atom relaxes as far as it does from below, so no barrier was found on the way in. What holds it back is the depth of its minimum. In r²SCAN+rVV10 the opening holds the atom 4.3 eV more tightly than the perfect sheet does, so getting away costs more than passing.", "energies": {"barrier_from_above_eV": {"r²SCAN+rVV10": 0.0}, "binding_energy_eV": {"r²SCAN+rVV10": 5.31, "HSE06+rVV10": 5.54, "rev-vdW-DF2": 5.62, "RPBE": 5.03}, "deepest_minimum_over_the_solid_metal_eV": {"r²SCAN+rVV10": -2.27}, "deepest_minimum_over_an_adatom_on_the_perfect_sheet_eV": {"r²SCAN+rVV10": -4.32, "HSE06+rVV10": -4.54, "rev-vdW-DF2": -4.6, "RPBE": -4.55}}, "agreement": {"binding_energy": "The 4 functionals span 0.59 eV (11% of r²SCAN+rVV10's value), and agree on the sign."}, "landing_from_above": {"height_A": -0.0, "nearest_neighbours_A": {"C": [1.89]}, "guest_hirshfeld_moment_muB": 0.07, "guest_bader_charge_e": 1.07, "largest_move_of_a_sheet_atom_A": 0.16, "cell_moment_muB": {"r²SCAN+rVV10": 1.0, "HSE06+rVV10": 1.0, "rev-vdW-DF2": 1.0, "RPBE": 1.0}, "work_function_of_the_upper_face_eV": 4.36}, "structures": {"about": "Cartesian positions in Å, from r²SCAN+rVV10, of the guest and of 24 of the sheet's atoms about its way.", "cell": [[14.728, 0.0, 0.0], [-7.364, 12.755, 0.0], [0.0, 0.0, 14.0]], "empty": ["C -1.22 3.55 0.00", "C 0.00 2.92 0.00", "C -1.23 4.97 0.00", "C 2.46 -2.83 0.00", "C 2.53 -1.46 0.00", "C 2.53 1.46 0.00", "C 3.68 0.71 0.00", "C 1.22 3.55 0.00", "C 2.46 2.83 0.00", "C 1.23 4.97 0.00", "C 3.68 -0.71 0.00", "C -3.69 -3.55 0.00", "C -4.92 -1.42 0.00", "C -4.92 1.42 0.00", "C -3.68 0.71 0.00", "C -2.46 -2.83 0.00", "C -1.22 -3.55 0.00", "C -3.68 -0.71 0.00", "C -2.53 -1.46 0.00", "C -2.53 1.46 0.00", "C -3.69 3.55 0.00", "C -2.46 2.83 0.00", "C 0.00 -2.92 0.00", "C 1.22 -3.55 0.00"], "landing_from_above": ["Ga -0.92 0.54 -0.02", "C -1.23 3.51 -0.03", "C -0.04 2.77 -0.02", "C -1.23 4.94 -0.02", "C 2.48 -2.84 0.04", "C 2.55 -1.47 0.04", "C 2.54 1.44 0.02", "C 3.69 0.70 0.03", "C 1.17 3.48 -0.01", "C 2.44 2.80 0.01", "C 1.21 4.92 -0.01", "C 3.70 -0.73 0.03", "C -3.66 -3.51 -0.01", "C -4.89 -1.41 -0.02", "C -4.95 1.44 -0.03", "C -3.72 0.75 -0.04", "C -2.43 -2.75 0.00", "C -1.21 -3.51 0.01", "C -3.66 -0.69 -0.03", "C -2.42 -1.35 -0.02", "C -2.56 1.48 -0.05", "C -3.72 3.57 -0.03", "C -2.51 2.85 -0.04", "C 0.03 -2.92 0.03", "C 1.24 -3.55 0.03"]}, "run_times": ["relaxation with r²SCAN+rVV10 in our DFT code (2 atoms): 4 s on 8 vCPUs (AMD EPYC).", "starting structures, relaxed by the learned potential PET-MAD-S 1.6 (66 atoms): 50 s on 4 vCPUs (AMD EPYC).", "r²SCAN+rVV10 relaxations in our DFT code, with searches for lower electronic states, 22 runs (66 to 67 atoms): 136 to 644 s each on 16 vCPUs (AMD EPYC, AMD EPYC 9755, Intel Xeon).", "a search for resting places and paths, by the learned potential PET-MAD-S 1.6 (67 atoms): 97 s on 8 vCPUs (Intel Xeon).", "single points in our DFT code, with searches for lower electronic states, by r²SCAN+rVV10, rev-vdW-DF2, RPBE, 4 runs (1 to 67 atoms): 255 to 868 s each on 16 vCPUs (AMD EPYC, AMD EPYC 9755, Intel Xeon).", "HSE06+rVV10 single point in our DFT code, started from r²SCAN+rVV10's, with searches for lower electronic states (67 atoms): 24 s on one H100.", "HSE06+rVV10 single point in our DFT code, started from r²SCAN+rVV10's, with searches for lower electronic states, 2 runs (1 to 66 atoms): 20 to 26 s each on one H200.", "r²SCAN+rVV10 relaxation of the solid metal in our DFT code (4 atoms): 41 s on 8 vCPUs (Intel Xeon)."]}